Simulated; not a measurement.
{"formula": "Nb12In3Al", "space_group": "Pmmm", "property": "Bader charges", "method": {"name": "r²SCAN, with Bader's analysis of the density", "program": "our DFT code", "known_error": "In our tests on over 100 crystals, our DFT code's and VASP's mean charges of an element differed by 0.01 e in the median, and by about 0.3 e at most, in perchlorates, where our DFT code's match a calculation with all the electrons."}, "notes": ["Sites are numbered by element in the order of the structure's list, and are given only where an element's atoms differ by 0.05 e or more.", "A Bader charge is not an oxidation state: in a salt it's usually smaller, and in an alloy it also counts how the atoms share the space.", "Our own script averages the atoms' charges, and gives any maximum of the density on a bond between two like atoms of a non-metal or metalloid to those atoms.", "Electrons between the atoms, as in an electride, count as an atom's unless the density has a maximum there."], "values": {"mean_charges_e": {"Nb": 0.21, "In": -0.81, "Al": -0.05}, "charges_of_unlike_sites_e": {"Nb1": 0.25, "Nb2": 0.14, "Nb3": 0.29, "Nb4": 0.16, "Nb5": 0.2, "In1": -0.77, "In2": -0.84}, "mean_basin_volumes_Å3": {"Nb": 18.1, "In": 20.8, "Al": 14.7}}, "structure": {"cell": {"a": 5.273, "b": 5.284, "c": 10.553}, "sites": [["Nb", "2i", 0.2461, 0, 0], ["Nb", "2j", 0.2635, 0, 0.5], ["Nb", "2r", 0, 0.5, 0.1263], ["Nb", "2r", 0, 0.5, 0.3795], ["Nb", "4v", 0.5, 0.2548, 0.258], ["In", "1f", 0.5, 0.5, 0], ["In", "2q", 0, 0, 0.2508], ["Al", "1h", 0.5, 0.5, 0.5]], "relaxed_in": "r²SCAN", "starting_structure": "a calculated one from the Alexandria database"}, "ground_state": {"method": "r²SCAN", "program": "our DFT code", "energy_above_hull_meV_per_atom": 33, "magnetic_order": "none"}, "run_times": {"this_property": ["Our DFT code, r²SCAN single point with Bader charges (16 atoms, 294 k-points): 25 s on 16 vCPUs (Intel Xeon)."]}}